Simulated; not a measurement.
{"formula": "Cu2F5", "space_group": "C2/c", "property": "infrared spectrum", "method": {"name": "r²SCAN, from the harmonic vibrations at Γ and the Born charges, with those charges from Berry phases, and with the electronic permittivity in HSE06", "program": "dft", "known_error": "In our tests of r²SCAN on 200 measured infrared and Raman lines of 41 crystals, half of the frequencies were within 1.6% and nine in ten within 7%, soft ones worst, but no intensity was compared with a measurement; none of those tests was on a magnet."}, "notes": ["In our tests HSE06's electronic permittivity was 5% below the measured one in MnO, and 7 to 25% below PBEsol+U's in four oxides.", "By symmetry, the optical modes are 10Ag + 11Bg, seen in Raman spectra alone; and 9Au + 9Bu, seen in infrared spectra alone.", "Only a few kinds of bond are examined in naming a mode's motion, so it may also stretch others.", "The lines are at their harmonic, transverse frequencies. Stability away from Γ wasn't calculated. Intensities are areas, averaged over directions and for a mole of the formula as it's written. A relative one has the largest as 100, and is null where symmetry forbids the line. Brackets give the direction of the field that is absorbed. Only the main shares of the kinetic energy are given.", "The remaining notes are on the crystal's structure and ground state.", "r²SCAN can choose the wrong magnetic order, or give one to a crystal that really has none."], "caution": "The crystal's structure or ground state is in some doubt; see the notes after the results.", "structure": {"cell": {"a": 12.919, "b": 4.704, "c": 5.239, "beta": 103.03}, "sites": [["Cu", "8f", 0.1415, 0.247, 0.2843], ["F", "4e", 0, 0.1116, 0.25], ["F", "8f", 0.1089, 0.4272, 0.9606], ["F", "8f", 0.1974, 0.0714, 0.6209]], "relaxed_in": "r²SCAN", "starting_structure": "a calculated one from the Open Quantum Materials Database"}, "values": {"infrared_active_lines": 18, "strongest_line_cm-1": 511, "its_intensity_km_per_mol": 643, "total_intensity_km_per_mol": 2709, "highest_polar_longitudinal_frequency_cm-1": 633, "lines": [{"frequency_cm-1": 80, "symmetry": "Bg", "relative_intensity": null, "raman_active": true, "kinetic_energy": "Cu 65%, F 35%"}, {"frequency_cm-1": 95, "symmetry": "Ag", "relative_intensity": null, "raman_active": true, "kinetic_energy": "Cu 57%, F 43%"}, {"frequency_cm-1": 124, "symmetry": "Ag", "relative_intensity": null, "raman_active": true, "kinetic_energy": "F 80%, Cu 20%"}, {"frequency_cm-1": 143, "symmetry": "Bg", "relative_intensity": null, "raman_active": true, "kinetic_energy": "Cu 76%, F 24%"}, {"frequency_cm-1": 152, "symmetry": "Bu (⊥ b)", "relative_intensity": 18, "raman_active": false, "kinetic_energy": "F 96%"}, {"frequency_cm-1": 176, "symmetry": "Au (∥ b)", "relative_intensity": 0, "raman_active": false, "kinetic_energy": "F 92%"}, {"frequency_cm-1": 185, "symmetry": "Bg", "relative_intensity": null, "raman_active": true, "kinetic_energy": "F 94%"}, {"frequency_cm-1": 185, "symmetry": "Bu (⊥ b)", "relative_intensity": 1, "raman_active": false, "kinetic_energy": "F 95%"}, {"frequency_cm-1": 193, "symmetry": "Au (∥ b)", "relative_intensity": 0, "raman_active": false, "kinetic_energy": "Cu 59%, F 41%"}, {"frequency_cm-1": 194, "symmetry": "Ag", "relative_intensity": null, "raman_active": true, "kinetic_energy": "F 65%, Cu 35%"}, {"frequency_cm-1": 202, "symmetry": "Bu (⊥ b)", "relative_intensity": 38, "raman_active": false, "kinetic_energy": "F 59%, Cu 41%"}, {"frequency_cm-1": 204, "symmetry": "Bg", "relative_intensity": null, "raman_active": true, "kinetic_energy": "F 90%"}, {"frequency_cm-1": 204, "symmetry": "Ag", "relative_intensity": null, "raman_active": true, "kinetic_energy": "F 60%, Cu 40%"}, {"frequency_cm-1": 227, "symmetry": "Au (∥ b)", "relative_intensity": 5, "raman_active": false, "kinetic_energy": "F 68%, Cu 32%"}, {"frequency_cm-1": 240, "symmetry": "Bg", "relative_intensity": null, "raman_active": true, "kinetic_energy": "F 68%, Cu 32%"}, {"frequency_cm-1": 246, "symmetry": "Au (∥ b)", "relative_intensity": 1, "raman_active": false, "kinetic_energy": "F 87%"}, {"frequency_cm-1": 253, "symmetry": "Bu (⊥ b)", "relative_intensity": 26, "raman_active": false, "kinetic_energy": "F 73%, Cu 27%"}, {"frequency_cm-1": 257, "symmetry": "Ag", "relative_intensity": null, "raman_active": true, "kinetic_energy": "F 76%, Cu 24%"}, {"frequency_cm-1": 264, "symmetry": "Ag", "relative_intensity": null, "raman_active": true, "kinetic_energy": "F 88%"}, {"frequency_cm-1": 271, "symmetry": "Bg", "relative_intensity": null, "raman_active": true, "kinetic_energy": "F 90%"}, {"frequency_cm-1": 271, "symmetry": "Bu (⊥ b)", "relative_intensity": 57, "raman_active": false, "kinetic_energy": "F 91%"}, {"frequency_cm-1": 298, "symmetry": "Au (∥ b)", "relative_intensity": 0, "raman_active": false, "kinetic_energy": "F 74%, Cu 26%"}, {"frequency_cm-1": 303, "symmetry": "Bg", "relative_intensity": null, "raman_active": true, "kinetic_energy": "F 97%"}, {"frequency_cm-1": 312, "symmetry": "Au (∥ b)", "relative_intensity": 11, "raman_active": false, "kinetic_energy": "F 76%, Cu 24%"}, {"frequency_cm-1": 325, "symmetry": "Ag", "relative_intensity": null, "raman_active": true, "kinetic_energy": "F 57%, Cu 43%"}, {"frequency_cm-1": 354, "symmetry": "Bu (⊥ b)", "relative_intensity": 30, "raman_active": false, "kinetic_energy": "F 66%, Cu 34%", "motion": "stretches Cu–F"}, {"frequency_cm-1": 363, "symmetry": "Bu (⊥ b)", "relative_intensity": 17, "raman_active": false, "kinetic_energy": "F 71%, Cu 29%", "motion": "stretches Cu–F"}, {"frequency_cm-1": 364, "symmetry": "Au (∥ b)", "relative_intensity": 9, "raman_active": false, "kinetic_energy": "Cu 60%, F 40%"}, {"frequency_cm-1": 369, "symmetry": "Bg", "relative_intensity": null, "raman_active": true, "kinetic_energy": "Cu 65%, F 35%"}, {"frequency_cm-1": 374, "symmetry": "Ag", "relative_intensity": null, "raman_active": true, "kinetic_energy": "F 97%", "motion": "stretches Cu–F"}, {"frequency_cm-1": 402, "symmetry": "Ag", "relative_intensity": null, "raman_active": true, "kinetic_energy": "F 50%, Cu 50%"}, {"frequency_cm-1": 411, "symmetry": "Bg", "relative_intensity": null, "raman_active": true, "kinetic_energy": "F 84%, Cu 16%", "motion": "stretches Cu–F"}, {"frequency_cm-1": 434, "symmetry": "Bu (⊥ b)", "relative_intensity": 40, "raman_active": false, "kinetic_energy": "F 82%, Cu 18%", "motion": "stretches Cu–F"}, {"frequency_cm-1": 452, "symmetry": "Au (∥ b)", "relative_intensity": 44, "raman_active": false, "kinetic_energy": "F 89%", "motion": "stretches Cu–F"}, {"frequency_cm-1": 479, "symmetry": "Bg", "relative_intensity": null, "raman_active": true, "kinetic_energy": "F 94%", "motion": "stretches Cu–F"}, {"frequency_cm-1": 511, "symmetry": "Bu (⊥ b)", "relative_intensity": 100, "raman_active": false, "kinetic_energy": "F 81%, Cu 19%", "motion": "stretches Cu–F"}, {"frequency_cm-1": 514, "symmetry": "Ag", "relative_intensity": null, "raman_active": true, "kinetic_energy": "F 82%, Cu 18%", "motion": "stretches Cu–F"}, {"frequency_cm-1": 543, "symmetry": "Bg", "relative_intensity": null, "raman_active": true, "kinetic_energy": "F 89%", "motion": "stretches Cu–F"}, {"frequency_cm-1": 560, "symmetry": "Au (∥ b)", "relative_intensity": 25, "raman_active": false, "kinetic_energy": "F 91%", "motion": "stretches Cu–F"}]}, "ground_state": {"method": "r²SCAN", "program": "dft", "energy_above_hull_meV_per_atom": 6, "magnetic_order": "antiferromagnetic"}, "notes_on_the_results": {"notes": ["For one entry of the Born tensor of the site F1, r²SCAN gives 3.43 e and HSE06 gives 6.01 e. So large a difference is rare in our runs, and either calculation's Born charges may be far off, as may any figure that rests on them.", "The Born charges, as means over directions and each element's atoms, are 2.21 for Cu and −0.88 for F. A line's dipole needn't follow from the mean Born charges, since their principal values run from 0.92 to 3.03 for Cu and from −2.59 to 3.45 for F.", "The remaining notes are on the crystal's structure and ground state.", "Without a U, the gap in r²SCAN of a compound with moments on an open d shell can be several times too narrow."]}, "run_times": {"this_property": ["r²SCAN finite-difference Γ-point phonons with their ground state (14 atoms, 280 k-points, spin-polarised): 10 min on 16 vCPUs (AMD EPYC).", "r²SCAN single point with Berry-phase polarisation, 22 runs (14 atoms, 448 k-points, spin-polarised): 30 to 87 s each on 16 vCPUs, summing to 20 min.", "HSE06 single point (14 atoms, 60 k-points, spin-polarised): 58 s on 16 vCPUs (AMD EPYC).", "HSE06 DFPT permittivity and Born charges with their ground state (14 atoms, 60 k-points, further k-points of its own for the field's response, spin-polarised): 9.6 min on 32 vCPUs (AMD EPYC).", "Together these used 13 vCPU-hours."]}}